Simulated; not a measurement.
{"formula": "SrW0.65Mo0.35O4", "space_group": "I4_1/a", "property": "random alloy", "of": {"alloy": "SrW1-xMoxO4", "x": 0.35}, "method": {"name": "r²SCAN on a special quasirandom cell of 120 atoms, at 0 K and without the entropy of mixing; the gap is HSE06's without spin–orbit coupling, self-consistent on one k-point, plus what a dense mesh adds in the end members, and with degenerate band edges averaged", "program": "The DFT code, and icet 4.0 for the arrangement", "known_error": "In our tests on 35 oxides of early transition metals to which it gave over 4 eV, HSE06's gap was always wider than the measured one, mostly an edge of absorption, by 1.0 eV on average; in 15 alloys, mostly of tetrahedral semiconductors, its bowing was 0.2 eV off on average."}, "notes": ["A point with no name holds a band edge of an end member, and in the alloy may lie on a valley's slope.", "In our tests two codes' mixing energies differed by up to 1.3 meV per atom, which here would be 0.03 eV in the interaction parameter.", "The distances are means over each shared site's 4 nearest atoms.", "The formation energy is relative to fcc Sr (ferromagnetic in r²SCAN, unlike the real metal; the moments lower that metal by about 8 meV per Sr atom), bcc W, bcc Mo and O₂ molecules.", "Coordinates of k are in the reciprocal axes of the conventional cell."], "structure": {"origin_choice": 2, "cell": {"a": 5.425, "c": 11.95}, "sites": [["Sr", "4a", 0, 0.25, 0.125], [{"W": 0.65, "Mo": 0.35}, "4b", 0, 0.25, 0.625], ["O", "16f", 0.14, 0.0145, 0.7072]], "relaxed_in": "r²SCAN", "starting_structure": "one between the relaxed SrWO4 and SrMoO4, both begun in the structure of SrWO4, which is a calculated one from the Materials Project"}, "values": {"band_gap_eV": 5.44, "band_gap_with_spin_orbit_eV": 5.42, "gap_type": "direct", "valence_top_at": "Γ", "conduction_bottom_at": "Γ", "gaps_to_the_conduction_edge_at_other_points_eV": {"near k = (0.36, 0.54, 0)": 5.65}, "bowing_at_this_x_eV": 1.52, "end_members_gaps_in_this_structure_eV": {"SrWO4": 6.07, "SrMoO4": 5.25}, "mixing_energy_meV_per_atom": 0.1, "interaction_parameter_eV_per_shared_site": 0.002, "formation_energy_eV_per_atom": -2.849, "density_g_per_cm3": 5.76, "volume_Å3_per_atom": 14.65, "volume_above_vegards_law_percent": 0.0, "mean_nearest_neighbour_distances_Å": {"W–O": 1.79, "Mo–O": 1.77}}, "ground_state": {"method": "r²SCAN", "program": "dft", "energy_above_hull_meV_per_atom": 0}, "notes_on_the_results": {"notes": ["The gap with spin–orbit coupling is HSE06's, less the 0.02 eV that the coupling takes from r²SCAN's gap in this cell.", "The structure is the supercell's average, in SrWO4's symmetry, and the atoms lie up to 0.02 Å from its sites. A learned potential took the relaxation's first steps, and DFT finished it."]}, "run_times": {"this_property": ["r²SCAN single point, 7 runs (12 atoms): from 3 s (32 k-points) to 13 s (200 k-points) on 4 vCPUs (AMD EPYC), summing to 57 s.", "r²SCAN relaxation, 2 runs (12 atoms, 75 k-points, 5 steps): 6 to 11 s each on 4 vCPUs (AMD EPYC).", "r²SCAN relaxation (120 atoms, 2×2×2 k-mesh, 4 steps): 1.9 min on 16 vCPUs (AMD EPYC).", "r²SCAN single point with band energies, 6 runs (12 atoms): from 6 s (75 k-points, bands at 3 k-points) to 12 s (75 k-points, bands at 49 k-points) on 4 vCPUs (AMD EPYC), summing to 49 s.", "r²SCAN single point with band energies (120 atoms, 1 k-point, bands at 5 k-points): 44 s on 16 vCPUs (AMD EPYC).", "r²SCAN+SOC single point with band energies, 3 runs (12 atoms): from 7 s (32 k-points, bands at 6 k-points) to 13 s (10 k-points, bands at 2 k-points) on 4 vCPUs (AMD EPYC), summing to 32 s.", "r²SCAN+SOC single point with band energies (120 atoms, 1 k-point, bands at 1 k-point): 88 s on 16 vCPUs (AMD EPYC).", "The learned potential PET-MAD, first guess at the structure, which DFT may not use (12 atoms): 11 s on 4 vCPUs (Intel Xeon).", "The learned potential PET-MAD, relaxations of the shaken end members, with the choice of their supercell (120 atoms): 36 s on 4 vCPUs (Intel Xeon).", "HSE06 single point with band energies, 4 runs (12 atoms, bands at 2 k-points): from 13 s (32 k-points) to 23 s (10 k-points) on 16 vCPUs (AMD EPYC), summing to 69 s.", "icet and the learned potential PET-MAD, search for a special quasirandom structure, and its relaxation to start DFT from (120 atoms): 51 s on 4 vCPUs (AMD EPYC).", "HSE06 single point with unfolded bands (120 atoms, 1 k-point, bands at 2 k-points): 37 min on 16 vCPUs (AMD EPYC).", "Together these used 11 vCPU-hours.", "Of these, the runs added for a random alloy's supercell (methods run: r²SCAN, a learned potential, HSE06, r²SCAN+SOC) used 11 vCPU-hours.", "A calculation may also rest on runs that weren't added for it.", "Its runs, timed or not, include those on its pure end members."]}}